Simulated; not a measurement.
{"formula": "Cs2SnI6", "space_group": "Fm-3m", "property": "surface energy and band edges", "of": {"face": "(1 1 0)", "termination": "half a plane of I, with Cs2SnI2 at 2.03 Å beneath it as cut"}, "method": {"name": "r²SCAN+rVV10 on a slab, with HSE06 for the band edges that are marked so", "program": "dft", "known_error": "In our tests on ten faces, ionisation energies were on average 0.4 eV off in HSE06 and 0.8 in r²SCAN, and up to 1.1 and 1.7 too low (MgO), and seven faces' affinities 0.3 and 0.4 eV off on average, and up to 0.9 and 1.2; the surface energy is untested."}, "notes": ["The cut leaves half of one plane on each side, and a face that ends in a whole plane can have very different values.", "The cut breaks 12.6 Cs–I (4.11 Å) bonds per nm², for the two new faces together.", "The slab is bare and stoichiometric. A learned potential (PET-OMat) chose its cut and starting positions, from which r²SCAN+rVV10 relaxed it, with its middle held. A reconstruction may have been missed.", "The values leave out spin–orbit coupling."], "caution": "The crystal's structure or ground state is in some doubt; see the notes after the results.", "structure": {"cell": {"a": 11.613}, "sites": [["Cs", "8c", 0.25, 0.25, 0.25], ["Sn", "4a", 0, 0, 0], ["I", "24e", 0.2474, 0, 0]], "relaxed_in": "r²SCAN+rVV10", "starting_structure": "a measured one from the Crystallography Open Database", "slab": {"atoms": 45, "thickness_A": 20.5, "surface_cell": {"a": 8.21, "b": 11.61, "gamma": 90.0}}}, "values": {"surface_energy_J_per_m2": 0.17, "ionisation_energy_eV": 6.2, "electron_affinity_eV": 5.94, "ionisation_energy_hse06_eV": 6.57, "electron_affinity_hse06_eV": 5.79, "gap_at_face_eV": 0.26, "tensile_surface_stress_averaged_over_directions_N_per_m": 0.0, "outer_atoms_move_out_from_slab_middle_A": {"I": -0.02}}, "measured": ["Measured on Cs2SnI6 (Fm-3m): ionisation energy 5.92 eV (approximate value, X-ray photoelectron spectroscopy).", "Measured on Cs2SnI6 (Fm-3m): ionisation energy 5.94 eV (powder, 300 K, UPS)."], "ground_state": {"method": "r²SCAN+rVV10", "program": "dft", "energy_above_hull_meV_per_atom": 0, "magnetic_order": "none"}, "notes_on_the_results": {"notes": ["The remaining notes are on the crystal's structure and ground state.", "In r²SCAN+rVV10, a gap as narrow as this crystal's is often half the real one, or less."]}, "run_times": {"this_property": ["The learned potential PET-OMat, first guess at the structure, which DFT may not use (9 atoms): 9 s on 4 vCPUs (AMD EPYC).", "The learned potential PET-OMat, screening and relaxations of candidate slabs, 3 runs (at most 128 atoms): from 42 s (1 face) to 4.1 min (7 faces) on 16 vCPUs, summing to 6.0 min.", "r²SCAN+rVV10 relaxation in a fixed cell, 8 runs (cell with vacuum): from 24 s (27 atoms, 9 k-points, 2 steps) to 5.1 min (54 atoms, 9 k-points, 11 steps) on 16 vCPUs, summing to 17 min.", "r²SCAN+rVV10 single point, 5 runs: from 26 s (9 atoms, 96 k-points) to 70 s (27 atoms, 4 k-points, cell with vacuum) on 4 vCPUs (Intel Xeon), summing to 3.1 min.", "r²SCAN+rVV10 single point, 10 runs: from 11 s (27 atoms, 16 k-points, cell with vacuum) to 1.8 min (36 atoms, 8 k-points, cell with vacuum) on 16 vCPUs, summing to 9.4 min.", "r²SCAN+rVV10 single point with band energies, 4 runs (cell with vacuum): from 28 s (27 atoms, 16 k-points, bands at 7 k-points) to 3.5 min (54 atoms, 8 k-points, bands at 9 k-points) on 16 vCPUs (Intel Xeon), summing to 10 min.", "r²SCAN+rVV10 single point with band energies (9 atoms, 4×4×4 k-mesh, bands at 1 k-point): 10 s on 4 vCPUs (Intel Xeon).", "HSE06 single point (9 atoms, 4×4×4 k-mesh): 16 s on 16 vCPUs (AMD EPYC).", "HSE06 single point with band energies (9 atoms, 4×4×4 k-mesh, bands at 2 k-points): 38 s on 16 vCPUs (Intel Xeon).", "HSE06 single point, 4 runs (cell with vacuum): from 65 s to 2.3 min (both of those: 36 atoms, 2 k-points) on 16 vCPUs, summing to 6.5 min.", "Together these used 14 vCPU-hours.", "These runs were for 4 cuts of its faces together."]}}